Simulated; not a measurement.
{"formula": "Sr3CoRhO6", "space_group": "C2/c", "property": "band gap and magnetic moments under pressure", "method": {"name": "r²SCAN+U (U = 2.3 eV on Co), from cells of slightly less and more volume with the shape and atoms relaxed, at 0 K", "program": "dft", "known_error": "In our tests of r²SCAN on nine mostly stiff crystals without moments, the gap's dE/d ln V was on average 1.0 eV from the measured one and its dE/dP 7 meV per GPa, though a soft crystal's error per GPa can be many times that, and those tests say nothing of a magnet's slopes."}, "notes": ["The remaining notes are on the crystal's structure and ground state.", "r²SCAN+U can choose the wrong magnetic order, or give one to a crystal that really has none.", "With a U, an order of the d orbitals can distort a crystal far more than it really does."], "caution": "Some of these results are doubtful; see the notes after them.", "values": {"gap_slope_with_pressure_meV_per_GPa": 3.8, "gap_slope_with_log_volume_eV": -0.44, "least_direct_gap_slope_with_log_volume_eV": -0.44, "log_moment_slope_with_log_volume": -0.01, "hydrostatic_bulk_modulus_GPa": 116}, "structure": {"cell": {"a": 9.311, "b": 9.628, "c": 6.588, "beta": 93.9}, "sites": [["Sr", "4e", 0, 0.1147, 0.25], ["Sr", "8f", 0.1829, 0.4318, 0.3819], ["Co", "4e", 0, 0.7439, 0.25], ["Rh", "4c", 0.25, 0.25, 0], ["O", "8f", 0.0572, 0.3463, 0.0296], ["O", "8f", 0.1275, 0.0885, 0.908], ["O", "8f", 0.2295, 0.3169, 0.714]], "relaxed_in": "r²SCAN+U (U = 2.3 eV on Co)", "starting_structure": "a guess, made by putting other elements into another crystal's structure, and relaxing or resizing it with learned potentials"}, "ground_state": {"method": "r²SCAN+U", "program": "dft", "energy_above_hull_meV_per_atom": 0, "band_gap_eV": 0.36, "magnetic_order": "ferromagnetic", "kind_of_order_is_decided_in_this_method": false}, "notes_on_the_results": {"notes": ["With 1% less and more volume (steps of 0.01 in ln V), and the shape and atoms relaxed, in the same magnetic order, the pressure changes by +1.18 and −1.14 GPa, which is a bulk modulus of 116 GPa. Each 1% of volume changes a by 0.37%, b by 0.34% and c by 0.30%, and the angles too.", "The r²SCAN+U gap changes by +5 meV when squeezed and by −4 meV when stretched, so dE/d ln V is −0.44 eV and dE/dP is 3.8 meV per GPa.", "The gap stays direct, so the least direct gap has nearly the same slope.", "The integral of the spin density's size, which is 0.37 μB per atom, changes by +0.01% when squeezed and by 0.00% when stretched, so d ln m/d ln V is −0.01. The net moment doesn't change.", "A slope of under 1 eV in the volume is within the method's error, so even its sign is unsure.", "The remaining notes are on the crystal's structure and ground state.", "The crystal's relaxation began in space group R-3c with 22 atoms in the primitive cell, and didn't keep that symmetry.", "The magnetic order is undecided, since the lowest states are too close to rank with confidence.", "The crystal has moments on Rh, which has no U, and in our tests on such compounds the gap in r²SCAN+U was typically a third of HSE06's.", "The ground state leaves out spin–orbit coupling, which is strong on Rh, and can change or remove the moments, and with them the order and any gap."]}, "run_times": {"this_property": ["r²SCAN+U relaxation in a fixed cell, 7 runs (22 atoms, 128 k-points, spin-polarised): from 32 s (1 step) to 85 s (6 steps) on 16 vCPUs (AMD EPYC), summing to 6.8 min.", "r²SCAN+U single point with band energies, 3 runs (22 atoms, 128 k-points, spin-polarised): from 30 s (bands at 48 k-points) to 36 s (bands at 58 k-points) on 16 vCPUs (AMD EPYC), summing to 1.7 min.", "Together these used 2.3 vCPU-hours."]}}